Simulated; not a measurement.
{"formula": "MnTiGeO6", "space_group": "P4_2nm", "property": "effective masses", "method": {"name": "r²SCAN+U without spin–orbit coupling or phonons, as the bare bands' conductivity masses, averaged over each edge's carriers at 300 K", "program": "The DFT code and BoltzTraP2 26.3.1", "known_error": "We have no test on magnets, whose masses depend strongly on the functional and the U."}, "notes": ["A carrier's mass is the harmonic mean over directions.", "The distance to the next band is the least at one k-point, among the states within 0.1 eV of the edge.", "A density-of-states mass is that of one band with both spins which would hold as many carriers.", "The moments are held in their order, which a real crystal may have lost at 300 K. Another order, even of nearly the same energy, can halve or double a heavy mass.", "These masses can depend strongly on the U, and with the same U two codes differed by a quarter in one of our tests. Real carriers in such a crystal may hop as small polarons, which are left out.", "The remaining notes are on the crystal's structure and ground state.", "In our tests on oxides, the gap in r²SCAN with a U missed measured ones by 0.5 eV on average, and was about as often too wide as too narrow.", "r²SCAN+U can choose the wrong magnetic order, or give one to a crystal that really has none."], "caution": "Some of these results are doubtful; see the notes after them.", "values": {"electron_mass_mₑ": 0.71, "electron_masses_by_direction_mₑ": {"in the ab plane": 0.55, "along c": 1.6}, "electron_density_of_states_mass_mₑ": 0.47, "effective_density_of_conduction_states_at_300_K_per_cm3": 8.1e+18, "conduction_bottom_at": "Γ", "distance_to_the_next_conduction_band_of_its_spin_eV": 0.34, "distance_to_the_conduction_bottom_of_the_other_spin_eV": 0.84, "hole_mass_mₑ": 1.7, "hole_masses_by_direction_mₑ": {"in the ab plane": 1.5, "along c": 2.2}, "hole_density_of_states_mass_mₑ": 1.1, "effective_density_of_valence_states_at_300_K_per_cm3": 3e+19, "valence_top_at": "Γ", "distance_to_the_next_valence_band_of_its_spin_eV": 0.36, "distance_to_the_valence_top_of_the_other_spin_eV": 0.08}, "structure": {"cell": {"a": 4.473, "c": 8.73}, "sites": [["Mn", "2a", 0, 0, 0], ["Ti", "2a", 0, 0, 0.331], ["Ge", "2a", 0, 0, 0.6661], ["O", "4c", 0.1888, 0.1888, 0.832], ["O", "4c", 0.1971, 0.1971, 0.5041], ["O", "4c", 0.1981, 0.1981, 0.164]], "relaxed_in": "r²SCAN+U (U = 1.7 eV on Mn and 1.4 eV on Ti)", "starting_structure": "a calculated one from the Alexandria database"}, "ground_state": {"method": "r²SCAN+U", "program": "dft", "energy_above_hull_meV_per_atom": 22, "magnetic_order": "ferromagnetic", "kind_of_order_is_decided_in_this_method": false}, "notes_on_the_results": {"notes": ["The gap of these bands, 1.04 eV, is well under HSE06's, 2.10, but HSE06 can overstate the gaps of such compounds, so either may be the nearer.", "The remaining notes are on the crystal's structure and ground state.", "The magnetic order is undecided, since the lowest states are too close to rank with confidence.", "The gap depends on the order: in r²SCAN+U and on the same k-points, another state, with opposed spins and no net moment, has a gap that is 0.47 eV wider."]}, "run_times": {"this_property": ["r²SCAN+U single point with band energies, 6 runs (18 atoms, 216 k-points, spin-polarised): from 15 s (bands at 9 k-points) to 49 s (bands at 320 k-points) on 16 vCPUs (AMD EPYC), summing to 3.0 min.", "BoltzTraP2, band interpolation and Boltzmann transport (18 atoms, 6 bands, 254 irreducible k-points): 9 s on 4 vCPUs (AMD EPYC).", "Together these used 49 vCPU-minutes."]}}